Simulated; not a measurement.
{"formula": "Rh5PdGa4", "space_group": "P4/mmm", "property": "orbital make-up of the electronic states", "method": {"name": "r²SCAN, with Löwdin's projections of the states", "program": "our DFT code", "known_error": "In our tests on 61 crystals, our DFT code and VASP agreed within 0.05 eV on a centre and 1 point on a share nine times in ten, but another choice of orbitals often changes a share by 10 to 60% of itself, and typically moves a centre by 0.1 eV, or by 0.3 for an early metal's d and 0.7 for a metal's p."}, "notes": ["Our DFT code projects the states on free atoms' orbitals, made orthogonal by Löwdin's method, and our own script averages over energy, so counts and shares are approximate.", "A shell's centre is the mean energy of the middle 80% of its filled states, over all its element's atoms, and its marks are the means around their 10% and 90% points. Its count includes its share of the bonds, so a formally empty shell has one too.", "Energies are from the Fermi level, and states are counted down to −12 eV, or −17 for Ga 4s and Ga 4p. A shell may have gaps between its marks, so its centre is a mean and needn't be a level. Weight in a distant band can pull a mark far out, and the centre too.", "Densities of states are of both spins, and are converged to about 5%, except beside narrow peaks and in dips. Those at the Fermi level are averaged over about 0.1 eV, so beside a steep edge they take in its tail.", "The rest of the states lies in shells that aren't named, such as most elements' outer s, or in no orbital, as between the atoms. Most metals' empty p shells aren't projected on, so their neighbours' counts and shares take in part of that weight."], "values": {"filled_shells": {"Rh 4d": {"electrons_per_atom": 8.4, "centre_eV": -2.78, "lower_mark_eV": -5.2, "upper_mark_eV": -0.9}, "Pd 4d": {"electrons_per_atom": 9.3, "centre_eV": -2.39, "lower_mark_eV": -4.2, "upper_mark_eV": -0.4}, "Ga 4s": {"electrons_per_atom": 1.0, "centre_eV": -7.98, "lower_mark_eV": -10.1, "upper_mark_eV": -4.5}, "Ga 4p": {"electrons_per_atom": 2.0, "centre_eV": -4.62, "lower_mark_eV": -8.5, "upper_mark_eV": -1.6}}, "states_at_the_fermi_level_per_eV_per_atom": 0.56, "mean_states_per_eV_per_atom_in_ranges_from_the_fermi_level": {"−1.5 to 0 eV": 0.78, "−0.3 to 0 eV": 0.79, "0 to 0.3 eV": 0.4, "0 to 1.5 eV": 0.42}, "shares_at_the_fermi_level_percent": {"Rh 4d": 66, "Pd 4d": 22, "Ga 4p": 6, "Ga 4s": 1, "the rest": 4}, "states_at_the_fermi_level_per_eV_per_atom_of_its_element": {"Rh 4d": 0.74, "Pd 4d": 1.24, "Ga 4s": 0.017, "Ga 4p": 0.088}}, "structure": {"cell": {"a": 2.973, "c": 15.579}, "sites": [["Rh", "1a", 0, 0, 0], ["Rh", "2g", 0, 0, 0.1917], ["Rh", "2g", 0, 0, 0.3821], ["Pd", "1d", 0.5, 0.5, 0.5], ["Ga", "2h", 0.5, 0.5, 0.0981], ["Ga", "2h", 0.5, 0.5, 0.2955]], "relaxed_in": "r²SCAN", "starting_structure": "a calculated one from the Alexandria database"}, "ground_state": {"method": "r²SCAN", "program": "our DFT code", "energy_above_hull_meV_per_atom": 35, "magnetic_order": "none"}, "notes_on_the_results": {"notes": ["Within 1.5 eV of the Fermi level the density of states, per eV and atom and averaged over about 0.1 eV, is highest (1.13) at the lower end of that range. Within 1.5 eV of the Fermi level it is lowest (0.34) at +0.35 eV."]}, "run_times": {"this_property": ["Our DFT code, r²SCAN single point with density of states (10 atoms, 432 k-points, 2,420-point k-mesh for the density of states): 17 s on 16 vCPUs (AMD EPYC)."]}}